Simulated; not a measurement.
{"formula": "Ga3O3(PO4)", "space_group": "R3m", "property": "large polarons", "method": {"name": "r²SCAN, by Fröhlich's model and Feynman's solution of it, from the band masses, the Born charges and the vibrations at Γ", "program": "dft", "known_error": "In our tests on six simple semiconductors and halides, the electrons' coupling lay within 20% of the value that follows from measurements in five (listed by Devreese, arXiv:cond-mat/0004497) and was half of it in CuCl (whose measured phonon we took from memory), and holes, edges of d or f bands and compounds of Pb, Bi or Po weren't tested."}, "notes": ["Masses are in electron masses, at the polar phonons' energy from each band edge, and α is the Fröhlich coupling. The model leaves out short-range forces, which can trap a carrier whatever its α.", "Here k is in the reciprocal vectors of the cell that is given.", "The remaining notes are on the crystal's structure and ground state.", "The gap in r²SCAN is typically 20 to 30% too narrow, by our tests."], "structure": {"cell": {"a": 7.904, "c": 6.739}, "sites": [["Ga", "9b", 0.1299, 0.8701, 0], ["P", "3a", 0, 0, 0.5894], ["O", "3a", 0, 0, 0.8238], ["O", "9b", 0.207, 0.793, 0.772], ["O", "9b", 0.2265, 0.7735, 0.1965]], "relaxed_in": "r²SCAN", "starting_structure": "a measured one from the Crystallography Open Database"}, "values": {"electron_frohlich_coupling": 1.7, "electron_polaron_binding_meV": 124, "electron_polaron_mass_m_e": 0.49, "hole_frohlich_coupling": null, "hole_polaron_binding_meV": null, "hole_polaron_mass_m_e": null, "mean_longitudinal_polar_phonon_meV": 71}, "ground_state": {"method": "r²SCAN", "program": "dft", "energy_above_hull_meV_per_atom": 0, "magnetic_order": "none"}, "notes_on_the_results": {"notes": ["ε∞ is 3.21 and ε₀ is 8.82, and 1/ε∞ − 1/ε₀, as a mean over directions, is 0.198. The longitudinal polar modes that screen most lie between 36 and 148 meV. One mean stands for them only roughly.", "Electrons, at Γ: the conductivity mass is 0.36, and α uses ⟨√m⟩² = 0.36. Summed over the polar modes, α is 1.70, and with a mean phonon of 71 meV the length √(ħ/2mω) is 12.2 Å. The polaron is bound by 124 meV, and its mass is 0.49.", "Holes, at the zone-boundary point k = (0.5, 0, 0.5): the conductivity mass is 3.3, and α uses ⟨√m⟩² = 3.7. Summed over the polar modes, α is 5.50, and with a mean phonon of 71 meV the length √(ħ/2mω) is 3.8 Å. The polaron is bound by 430 meV, and its mass is 22. By direction and band, the masses run from about 2.2 to 9.9 or more, so one mass stands for them only roughly. The polaron's binding and mass are unsure, since so strongly coupled a carrier may well trap itself and hop, which a large polaron's model doesn't describe. None of these numbers for the holes counts as a value, since in r²SCAN another valley at Γ, or a flat stretch of the band, lies within 0.05 eV of their edge, and the model leaves that out."]}, "run_times": {"this_property": ["r²SCAN DFPT Γ-point phonons, permittivity and Born charges with their ground state (11 atoms, 100 k-points, 100-point k-mesh for the density and further k-points of its own for the field's response): 19 s on 16 vCPUs (AMD EPYC).", "r²SCAN single point with band energies, 5 runs (11 atoms, 100 k-points): from 6 s (bands at 15 k-points) to 14 s (bands at 98 k-points) on 4 vCPUs (AMD EPYC), summing to 45 s.", "Together these used 8.1 vCPU-minutes."]}}